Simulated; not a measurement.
{"formula": "TlZnGaO4", "space_group": "R3m", "property": "band gap", "method": {"name": "HSE06, without phonons or spin–orbit coupling, but for the values that name the coupling", "program": "dft", "known_error": "In our tests on 31 oxides and halides of Zn, Cd, Ga, In, Ge, Sn or Sb, HSE06's gap was nearly always narrower than the measured one, by 0.55 eV on average."}, "notes": ["The change that spin–orbit coupling makes to the gap is from HSE06 made self-consistent with it.", "Coordinates of k are in the reciprocal axes of the conventional cell."], "values": {"band_gap_eV": 1.96, "gap_type": "direct", "valence_top_at": "Γ", "conduction_bottom_at": "Γ", "least_direct_gap_eV": 1.96, "band_gap_with_spin_orbit_eV": 1.94, "least_direct_gap_with_spin_orbit_eV": 1.94}, "structure": {"cell": {"a": 3.379, "c": 25.946}, "sites": [["Tl", "3a", 0, 0, 0], ["Zn", "3a", 0, 0, 0.2136], ["Ga", "3a", 0, 0, 0.7861], ["O", "3a", 0, 0, 0.1211], ["O", "3a", 0, 0, 0.2897], ["O", "3a", 0, 0, 0.7117], ["O", "3a", 0, 0, 0.8613]], "relaxed_in": "r²SCAN", "starting_structure": "a calculated one, made by putting other elements into a structure from the Materials Project or the Crystallography Open Database and relaxing it with the learned potential PET-OMat"}, "ground_state": {"method": "r²SCAN", "program": "dft", "energy_above_hull_meV_per_atom": 41, "band_gap_eV": 0.86, "band_gap_with_spin_orbit_eV": 0.84, "magnetic_order": "none"}, "notes_on_the_results": {"notes": ["The valence bands are as high at the zone-boundary point k = (0, 0, 1.5), to within 0.01 eV."]}, "run_times": {"this_property": ["HSE06 single point with band energies (7 atoms, 200 k-points, bands at 2 k-points): 11 s on 16 vCPUs (AMD EPYC).", "HSE06 single point with band energies (7 atoms, 49 k-points, bands at 1 k-point): 14 s on 16 vCPUs (Intel Xeon).", "HSE06+SOC single point with band energies (7 atoms, 49 k-points, bands at 1 k-point): 57 s on 16 vCPUs (Intel Xeon).", "Together these used 22 vCPU-minutes."]}}